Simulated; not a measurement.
{"formula": "NaLaW2O8", "space_group": "I-4", "property": "orbital make-up of the electronic states", "method": {"name": "r²SCAN, with Löwdin's projections of the states", "program": "our DFT code", "known_error": "In our tests on 61 crystals, our DFT code and VASP agreed within 0.05 eV on a centre and 1 point on a share nine times in ten, but another choice of orbitals often changes a share by 10 to 60% of itself, and typically moves a centre by 0.1 eV, or by 0.3 for an early metal's d and 0.7 for a metal's p."}, "notes": ["Our DFT code projects the states on free atoms' orbitals, made orthogonal by Löwdin's method, and our own script averages over energy, so counts and shares are approximate.", "A shell's centre is the mean energy of the middle 80% of its filled states, over all its element's atoms, and its marks are the means around their 10% and 90% points. Its count includes its share of the bonds, so a formally empty shell has one too.", "What a shell has below the lowest energy that is counted, as in the 2s bands of N, O and F, is left out, so its count can be short.", "Energies are from the valence-band top, and states are counted down to −12 eV. A shell may have gaps between its marks, so its centre is a mean and needn't be a level. Weight in a distant band can pull a mark far out, and the centre too.", "The shares of the highest filled and the lowest empty state are means over any states that are degenerate with them. Those within 0.3 eV can differ, since a flatter band nearby can outweigh that state.", "The rest of the states lies in shells that aren't named, such as most elements' outer s, or in no orbital, as between the atoms. Most metals' empty p shells aren't projected on, so their neighbours' counts and shares take in part of that weight.", "The d shell of La is wide enough to take in part of the neighbours' states, so its weight in the filled states can be too high.", "The f shell of La is empty in the free atom, so its count is mixed in from other states, and its weight in the filled states depends much on the projection.", "r²SCAN puts the empty f levels of La too low, so their share of the lowest empty states can be too high.", "These states are calculated without spin–orbit coupling, which would split W 5d.", "The remaining notes are on the crystal's structure and ground state.", "In a wide-gap oxide of Ti, V, Nb, Ta, Mo or W, the gap in r²SCAN is typically 0 to 15% below the measured edge of absorption, by our tests."], "values": {"filled_shells": {"La 5d": {"electrons_per_atom": 1.0, "centre_eV": -2.86, "lower_mark_eV": -4.3, "upper_mark_eV": -0.9}, "La 4f": {"electrons_per_atom": 0.2, "centre_eV": -1.81, "lower_mark_eV": -3.5, "upper_mark_eV": -0.4}, "W 5d": {"electrons_per_atom": 3.1, "centre_eV": -3.56, "lower_mark_eV": -4.3, "upper_mark_eV": -2.5}, "O 2p": {"electrons_per_atom": 4.8, "centre_eV": -1.94, "lower_mark_eV": -4.0, "upper_mark_eV": -0.3}}, "shares_within_0.3_eV_of_the_valence_band_top_percent": {"O 2p": 97, "W 5d": 1, "the rest": 2}, "shares_within_0.3_eV_of_the_conduction_band_bottom_percent": {"W 5d": 56, "O 2p": 23, "La 5d": 9, "La 4f": 7, "the rest": 5}, "shares_of_the_highest_filled_state_percent": {"O 2p": 98, "the rest": 1}, "shares_of_the_lowest_empty_state_percent": {"W 5d": 57, "La 5d": 18, "O 2p": 16, "La 4f": 3, "the rest": 6}}, "structure": {"cell": {"a": 5.362, "c": 11.568}, "sites": [["Na", "2a", 0, 0, 0], ["La", "2c", 0, 0.5, 0.25], ["W", "2b", 0, 0, 0.5], ["W", "2d", 0, 0.5, 0.75], ["O", "8g", 0.1449, 0.2344, 0.4132], ["O", "8g", 0.1498, 0.7375, 0.8333]], "relaxed_in": "r²SCAN", "starting_structure": "a calculated one from the Materials Project"}, "ground_state": {"method": "r²SCAN", "program": "our DFT code", "energy_above_hull_meV_per_atom": 0, "magnetic_order": "none"}, "run_times": {"this_property": ["Our DFT code, r²SCAN single point with density of states (12 atoms, 5×5×5 k-mesh, 12×12×12 k-mesh for the density of states): 50 s on 16 vCPUs (Intel Xeon)."]}}